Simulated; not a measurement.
{"formula": "FePSe", "space_group": "Pmn2_1", "property": "magnetic ground state among collinear orders", "method": {"name": "r²SCAN", "program": "dft", "known_error": "On metals of V to Ni other than oxides and halides in our tests, it told rightly whether a magnet has a net moment or is an antiferromagnet in 82 of 96, made strong magnets' net moments 14% too large on average, and gave moments to 13 of 22 that have no magnetic order. Its competing phases and elements may have used any of our builds. Put on one zero, their energies agreed within 0.13 meV per atom in nine of ten, but about one magnetic run in fifty ended in another state."}, "notes": ["The moments are spins alone, and a site's is that within a sphere whose radius is about 0.4 of its atom's shortest bond.", "Plain r²SCAN's moments in the antiferromagnetic metals that we tested were about right where the measured ones are large, but 1 to 2 μB too high where those are about 2 μB or less. Plain r²SCAN also gives moments, small or large, to many metals that have no magnetic order."], "caution": "Some of these results are doubtful; see the notes after them.", "structure": {"cell": {"a": 3.247, "b": 4.836, "c": 5.7}, "sites": [["Fe", "2a", 0, 0.2342, 0], ["P", "2a", 0, 0.0539, 0.3605], ["Se", "2a", 0, 0.4332, 0.6214]], "relaxed_in": "r²SCAN", "starting_structure": "a calculated one from the Open Quantum Materials Database"}, "values": {"magnetic_order": "antiferromagnetic", "kind_of_order_is_decided_in_this_method": true, "net_moment_μB_per_formula_unit": 0.0, "site_moments_μB": {"Fe": [1.02, -1.02], "Se": [0.05, -0.05]}, "list_of_orders": [{"order": "the ground state's order (spins opposed in none of the Fe–Fe pairs at 3.24 Å, all at 3.99 Å, all at 4.16 Å and none at 4.84 Å)", "energy_meV_per_magnetic_atom": -14.5}, {"order": "spins opposed in none of the Fe–Fe pairs at 3.24 Å, half at 3.99 Å, half at 4.16 Å and none at 4.84 Å", "energy_meV_per_magnetic_atom": -9.7}, {"order": "spins opposed in none of the Fe–Fe pairs at 3.24 Å, all at 3.99 Å, none at 4.16 Å and all at 4.84 Å", "energy_meV_per_magnetic_atom": -5.8}, {"order": "spins opposed in none of the Fe–Fe pairs at 3.24 Å, half at 3.99 Å, half at 4.16 Å and all at 4.84 Å", "energy_meV_per_magnetic_atom": -2.9}, {"order": "parallel spins", "energy_meV_per_magnetic_atom": 0}, {"order": "spins opposed in all of the Fe–Fe pairs at 3.24 Å, half at 3.99 Å, half at 4.16 Å and none at 4.84 Å", "energy_meV_per_magnetic_atom": 85}]}, "ground_state": {"method": "r²SCAN", "program": "dft", "energy_above_hull_meV_per_atom": 77}, "notes_on_the_results": {"notes": ["By their coarse meshes of k-points, the list's energies can be several meV off.", "Another structure of this formula, one from OQMD in space group P2_1/c, lies 74 meV per atom below the crystal.", "Spins are parallel out to 3.25 Å, and opposed in all of the Fe–Fe pairs at 3.99 Å and in all at 4.17 Å. The spins form alternating (001) layers, 2.9 Å apart.", "This is the lowest state found from 18 collinear starts. The list's distances and energies, per Fe, are from rougher runs with fewer k-points, on the structure relaxed from parallel spins. With the two compared states relaxed and with the full k-points, this state lies 15.9 meV per Fe below parallel spins. The list leaves out further states, from +1.4 up."]}}